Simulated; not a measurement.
{"formula": "Ca4(CN2)N2", "space_group": "Pnma", "property": "lattice thermal conductivity", "of": {"temperature_K": 600}, "method": {"name": "the phonons' Boltzmann equation with three-phonon, four-phonon and isotope scattering, and wave-like tunnelling between branches, on forces from r²SCAN", "program": "The DFT code, phono3py 4.13 and FourPhonon 1.3, with our own scripts for the force constants", "known_error": "In our tests near 300 K, some in PBEsol, crystals that were too anharmonic for this method or had imaginary modes came out at 0.3 to 4 times the measured value."}, "notes": ["The crystal is taken as perfectly ordered, and any mixing of its elements on one kind of site, as in a solid solution, would usually lower the conductivity, and greatly if their masses differ widely.", "An element's sites are numbered in the order in which the structure lists them.", "Wavevectors q are in the reciprocal axes of the conventional cell.", "The remaining notes are on the crystal's structure and ground state.", "The gap in r²SCAN is typically 20 to 30% too narrow, by our tests."], "caution": "Some of these results are doubtful; see the notes after them.", "values": {"conductivity_W_per_m_K": null}, "structure": {"cell": {"a": 11.414, "b": 3.555, "c": 13.841}, "sites": [["Ca", "4c", 0.1133, 0.25, 0.1718], ["Ca", "4c", 0.1403, 0.25, 0.7605], ["Ca", "4c", 0.3764, 0.25, 0.8845], ["Ca", "4c", 0.3797, 0.25, 0.46], ["C", "4c", 0.3603, 0.25, 0.0873], ["N", "4c", 0.2332, 0.25, 0.3154], ["N", "4c", 0.2672, 0.25, 0.0423], ["N", "4c", 0.4543, 0.25, 0.1318], ["N", "4c", 0.5003, 0.25, 0.6167]], "relaxed_in": "r²SCAN", "starting_structure": "a calculated one from the Materials Project"}, "ground_state": {"method": "r²SCAN", "program": "dft", "energy_above_hull_meV_per_atom": 0, "magnetic_order": "none"}, "notes_on_the_results": {"notes": ["The conductivity isn't settled, since the calculation gives its phonons a mean width of 10.6% of their frequencies, which is too wide for the method, whose limit is 8%. That width may be the method's error, since the crystal has stiff bonds, with phonons up to 2077 cm⁻¹, and where such bonds swing, as in a molecular ion, this method can overstate four-phonon scattering. Without four-phonon scattering, whose calculated rates are unsure once they are so high, the mean width would be 3.9%. The fitted force constants give no imaginary phonon.", "The solution itself came to 1.48 W/(m K), as a mean over directions. That and the figures below may be far off, and count as no values. In our tests, crystals that were too anharmonic mostly came out at 0.4 to 0.9 times their measured conductivities, but CuI at 4 times. The force constants were fitted to the forces in 40 randomly displaced supercells, with Born charges found by perturbation theory with r²SCAN.", "By direction, the solution came to 1.28 W/(m K) along a, 2.13 along b and 1.03 along c.", "The heat capacity is 2.41 MJ/(m³ K). In displacements as large as classical thermal motion's, the cubic forces are 24% of the harmonic ones. The strongest bonds set that figure, which says little of a loosely held atom. Over all the modes, most of which carry little heat, the phonons' widths are on average 10.6% of their frequencies, and would be 3.9% without four-phonon scattering. Four-phonon collisions make 42% of the scattering of those that carry the heat.", "Half of the heat is carried by phonons below 87 cm⁻¹, and nine tenths below 349, in a spectrum that reaches 2077 and whose widest gap runs from 1273 to 1990. Half is carried by free paths of over 1.9 nm, in modes that hold 2.0% of the heat capacity. Half is carried by phonons that are faster than 2.9 km/s, and half by those that live longer than 0.74 ps. These medians follow whichever modes still carry the heat, so more scattering can raise them. Those figures are of the mean over directions. In the worst one, half of the heat is carried by modes that hold 0.24% of the heat capacity, and the carriers' velocities have a median component that way of 2.4 km/s, and their lifetimes a median of 1.4 ps. In the best, those are 2.9%, 2.3 km/s and 0.56 ps.", "By frequency, in steps of 50 cm⁻¹ from zero, the shares of the heat are 20, 34, 14, 11, 7, 4, 1, 3 and 4%, with 3% above 450. By branch, counted from the lowest at each wavevector, the first 6 carry 14, 17, 9, 4, 5 and 5%, and the other 102 together 46%.", "These are the 8 modes with the largest shares of the heat on this mesh of 117 wavevectors, each with its number of equivalent wavevectors, its frequency, speed and lifetime, and their joint share: branch 3 at q = (0, 1/13, 0), ×2, 52 cm⁻¹, 7.0 km/s, 4.1 ps, 4.9%; branch 1 at q = (0, 1/13, 0), ×2, 23 cm⁻¹, 3.4 km/s, 12 ps, 3.5%; branch 2 at q = (1/3, 1/13, 0), ×4, 53 cm⁻¹, 4.4 km/s, 2.7 ps, 3.1%; branch 9 at q = (1/3, 0, 1/3), ×4, 88 cm⁻¹, 6.0 km/s, 1.3 ps, 2.8%; branch 6 at q = (1/3, 0, 0), ×2, 75 cm⁻¹, 6.4 km/s, 1.7 ps, 2.7%; branch 2 at q = (0, 0, 1/3), ×2, 29 cm⁻¹, 3.5 km/s, 6.5 ps, 2.5%; branch 2 at q = (0, 1/13, 1/3), ×4, 38 cm⁻¹, 3.5 km/s, 4.0 ps, 2.5%; branch 2 at q = (1/3, 0, 0), ×2, 35 cm⁻¹, 3.3 km/s, 4.2 ps, 1.8%. The modes nearest Γ also stand for the longer waves that the mesh misses, so their shares, and those of the lowest frequencies, depend on the mesh. The four-phonon rates are sampled at random, so the lifetime and share of a mode that is scattered mostly that way can be far off.", "It would be 66% higher without four-phonon scattering, the same with one isotope of each element, and 1% lower by relaxation times, which treat every collision as resisting the flow. Tunnelling between modes gives 49% of it, or 0.73 W/(m K), which is left out of the shares of the heat above. Our own correction for the longest sound waves, which phono3py's mesh samples poorly, gives 7% of the conductivity. In grains of 100 nm, whose walls scatter every phonon, it is 1.43 W/(m K), or 97% as much. Of the heat in those grains, tunnelling aside, half is carried below 98 cm⁻¹ and nine tenths below 374, and the lowest three branches carry 36%. With the bulk crystal's tunnelling, the conductivity within such a grain is 1.25 W/(m K) along a, 2.03 along b and 1.00 along c. Tunnelling isn't calculated again for the mean values without four-phonon scattering, with one isotope of each element and in grains, but is held at 0.73 W/(m K).", "By the fitted force constants, the lowest optical mode at Γ is 62 cm⁻¹, with 79% of its kinetic energy on Ca (34% on Ca1 and 19% on Ca2) and 17% on N; and the lowest mode of the waves that double the cell, at q = (0, 0, 1/2), is 37 cm⁻¹, moving the atoms mostly along b, with 69% of its kinetic energy on Ca (19% on Ca3 and 18% on Ca2) and 27% on N. Under 40 cm⁻¹ the fit can be off by tens of cm⁻¹, and can hide a weak instability.", "At 600 K its phonons are strongly damped. Heat then also shifts their frequencies, which is left out, and can change the value by a third or more. The widths and the four-phonon share may be too high, and the conductivity too low, since the crystal has stiff bonds, with phonons up to 2077 cm⁻¹, and where such bonds swing, as in a molecular ion, this method can overstate four-phonon scattering.", "A separate calculation of its harmonic spectrum, by frozen waves, found no imaginary mode at its own wavevectors."]}, "run_times": {"this_property": ["Drawing of randomly displaced supercells: 2 s on 4 vCPUs (Intel Xeon).", "r²SCAN single point, 44 runs: from 11 s (108 atoms, 2 k-points) to 56 s (180 atoms, 4 k-points) on 16 vCPUs, summing to 18 min.", "r²SCAN DFPT permittivity and Born charges with their ground state (36 atoms, 28 k-points, further k-points of its own for the field's response): 58 s on 16 vCPUs (AMD EPYC).", "phono3py and FourPhonon, phonon Boltzmann transport with three-phonon scattering and randomly sampled four-phonon processes, after a fit of force constants to given forces (36 atoms, 117 three-phonon q-points): 5.6 min on 16 vCPUs (Intel Xeon).", "Together these used 6.6 vCPU-hours."]}}